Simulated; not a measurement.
{"formula": "NaCu2O2", "space_group": "Pnma", "property": "lattice thermal conductivity", "of": {"temperature_K": 300}, "method": {"name": "the phonons' Boltzmann equation with three-phonon, four-phonon and isotope scattering but none by spins, and wave-like tunnelling between branches, on forces from r²SCAN", "program": "The DFT code, phono3py 4.13 and FourPhonon 1.3, with our own scripts for the force constants", "known_error": "In our test of r²SCAN near 300 K on 44 crystals that are bonded in three dimensions, it lay typically 13% above single crystals' measured values and 50% above polycrystals', and one in ten was off by a factor of 2. None of those was a metal or a magnet, or held hydrogen."}, "notes": ["The crystal is taken as perfectly ordered, and any mixing of its elements on one kind of site, as in a solid solution, would usually lower the conductivity, and greatly if their masses differ widely.", "The conductivity is a mean over directions, for the perfect lattice as it is at 0 K, whether or not that survives to this temperature.", "The force constants were fitted to the forces in 18 randomly displaced supercells, with Born charges found by perturbation theory with PBEsol+U, on the crystal as relaxed in that, with a U of 7 eV on Cu.", "The strongest bonds set the cubic forces' share, which says little of a loosely held atom.", "The carriers' medians are weighted by the heat that each mode carries, and that of the free path needn't be the product of the other two. These medians follow whichever modes still carry the heat, so more scattering can raise them.", "The carriers' speed along a direction is only its part that way, and the figures that name no direction are of the mean.", "Branches are counted from the lowest at each wavevector.", "The phonons' mesh has 357 wavevectors, and a listed mode's share of the heat is that of all its equivalent wavevectors together. The modes nearest Γ also stand for the longer waves that the mesh misses, so their shares, and those of the lowest frequencies, depend on the mesh.", "Tunnelling between branches is in the conductivity, and is left out of the shares of the heat and of the medians.", "An element's sites are numbered in the order in which the structure lists them.", "The heat capacity and the diffusivity too are the vibrations' alone.", "Wavevectors q are in the reciprocal axes of the conventional cell.", "The remaining notes are on the crystal's structure and ground state.", "r²SCAN can choose the wrong magnetic order, or give one to a crystal that really has none."], "caution": "The crystal's structure or ground state is in some doubt; see the notes after the results.", "values": {"conductivity_W_per_m_K": 8.7, "conductivity_by_axis_W_per_m_K": {"a": 7.1, "b": 16, "c": 2.9}, "isotopically_pure_conductivity_W_per_m_K": 8.9, "conductivity_in_100_nm_grains_W_per_m_K": 6.0, "conductivity_by_axis_within_one_100_nm_grain_W_per_m_K": {"a": 4.6, "b": 12, "c": 1.6}, "frequency_below_which_heat_is_carried_in_100_nm_grains_cm-1": {"50%": 94, "90%": 221}, "percent_of_heat_by_the_lowest_three_branches_in_100_nm_grains": 32, "lattice_thermal_diffusivity_mm2_per_s": 3.0, "isochoric_heat_capacity_MJ_per_m3_K": 2.9, "heat_carriers": {"median_free_path_nm": 28, "median_speed_km_per_s": 2.2, "median_lifetime_ps": 12, "percent_of_heat_capacity_that_carries_half_the_heat": 2.1}, "heat_carriers_along_the_best_direction": {"median_speed_km_per_s": 2.0, "median_lifetime_ps": 9.2, "percent_of_heat_capacity_that_carries_half_the_heat": 2.4}, "heat_carriers_along_the_worst_direction": {"median_speed_km_per_s": 1.5, "median_lifetime_ps": 26, "percent_of_heat_capacity_that_carries_half_the_heat": 0.18}, "frequency_below_which_heat_is_carried_cm-1": {"50%": 70, "90%": 197}, "percent_of_heat_by_frequency_cm-1": {"0 to 25": 10, "25 to 50": 25, "50 to 75": 17, "75 to 100": 13, "100 to 125": 8, "125 to 150": 7, "150 to 175": 6, "175 to 200": 3, "200 to 225": 3, "225 to 250": 2, "over 250": 5}, "percent_of_heat_by_branch": {"1": 21, "2": 14, "3": 9, "4": 5, "5": 8, "6": 3, "7 to 60": 39}, "modes_that_carry_the_most_heat": [{"branch": 2, "at": "q = (1/7, 1/17, 0)", "equivalent_wavevectors": 4, "frequency_cm-1": 34, "speed_km_per_s": 3.1, "lifetime_ps": 110, "percent_of_heat": 3.9}, {"branch": 3, "at": "q = (0, 1/17, 0)", "equivalent_wavevectors": 2, "frequency_cm-1": 43, "speed_km_per_s": 6.0, "lifetime_ps": 46, "percent_of_heat": 3.0}, {"branch": 5, "at": "q = (0, 1/17, 1/3)", "equivalent_wavevectors": 4, "frequency_cm-1": 50, "speed_km_per_s": 4.7, "lifetime_ps": 29, "percent_of_heat": 2.5}, {"branch": 1, "at": "q = (0, 1/17, 0)", "equivalent_wavevectors": 2, "frequency_cm-1": 15, "speed_km_per_s": 2.3, "lifetime_ps": 250, "percent_of_heat": 2.4}, {"branch": 1, "at": "q = (0, 0, 1/3)", "equivalent_wavevectors": 2, "frequency_cm-1": 18, "speed_km_per_s": 2.1, "lifetime_ps": 160, "percent_of_heat": 1.9}, {"branch": 2, "at": "q = (1/7, 1/17, 1/3)", "equivalent_wavevectors": 8, "frequency_cm-1": 39, "speed_km_per_s": 2.5, "lifetime_ps": 42, "percent_of_heat": 1.9}, {"branch": 3, "at": "q = (1/7, 0, 0)", "equivalent_wavevectors": 2, "frequency_cm-1": 40, "speed_km_per_s": 4.8, "lifetime_ps": 33, "percent_of_heat": 1.7}, {"branch": 1, "at": "q = (1/7, 0, 0)", "equivalent_wavevectors": 2, "frequency_cm-1": 17, "speed_km_per_s": 2.2, "lifetime_ps": 140, "percent_of_heat": 1.6}], "heat_capacity_weighted_anharmonic_linewidth_percent_of_frequency": 1.6, "cubic_forces_at_classical_thermal_displacements_percent_of_harmonic": 22, "four_phonon_percent_of_heat_carrying_phonons_scattering": 10, "tunnelling_percent_of_conductivity": 3}, "structure": {"cell": {"a": 6.137, "b": 2.929, "c": 13.158}, "sites": [["Na", "4c", 0.154, 0.25, 0.0767], ["Cu", "4c", 0.1057, 0.25, 0.7575], ["Cu", "4c", 0.1405, 0.25, 0.3877], ["O", "4c", 0.0714, 0.25, 0.6193], ["O", "4c", 0.1424, 0.25, 0.8971]], "relaxed_in": "r²SCAN", "starting_structure": "a calculated one from the Materials Project"}, "ground_state": {"method": "r²SCAN", "program": "dft", "energy_above_hull_meV_per_atom": 0, "magnetic_order": "antiferromagnetic"}, "notes_on_the_results": {"notes": ["The forces are those of the antiferromagnetic state that was calculated, at 0 K. Its spins then have less symmetry than the crystal, so the fit averages the force constants over their domains, and misses the harmonic forces by 1.4%. Heat that the spins carry is left out, and so is their scattering of phonons. That scattering would lower the lattice's part, above all where the spins are disordered. In our test at 300 K, MnF₂, MnO and MnTe, and NiO and Fe₂O₃ with a U, came out at 0.7 to 1.4 times their measured conductivities, but Cr₂O₃ at 3.4 times.", "The conductivity would be 12% higher without four-phonon scattering, and 2% lower in the relaxation-time approximation.", "Our own correction for the longest sound waves, which phono3py's mesh samples poorly, gives 10% of the conductivity.", "The grains' walls are taken to scatter every phonon. The conductivity in grains includes 0.23 W/(m K) of tunnelling, which was calculated again with the walls' scattering added to the modes' widths. The values by axis within one grain include tunnelling.", "By the fitted force constants, the lowest optical mode at Γ is 45 cm⁻¹, moving the atoms mostly along b, with 74% of its kinetic energy on Cu (40% on Cu1 and 34% on Cu2) and 17% on O; and the lowest mode of the waves that double the cell, at q = (0, 0, 1/2), is 27 cm⁻¹, moving the atoms mostly along a, with 71% of its kinetic energy on Cu (36% on Cu2 and 35% on Cu1), 17% on O and 12% on Na. Under 40 cm⁻¹ the fit can be off by tens of cm⁻¹, and can hide a weak instability. A mode can be low because its atoms are heavy, so these shares needn't show which atom is held most loosely.", "A separate calculation of its harmonic spectrum, by frozen waves, found no imaginary mode at its own wavevectors.", "The remaining notes are on the crystal's structure and ground state.", "A non-collinear magnetic order, of which none was calculated, is likely to be lower.", "Without a U, the gap in r²SCAN of a compound with moments on an open d shell can be several times too narrow."]}, "run_times": {"this_property": ["Drawing of randomly displaced supercells: 5 s on 4 vCPUs (AMD EPYC).", "r²SCAN single point, 20 runs (spin-polarised): from 82 s (240 atoms, 2 k-points) to 7.4 min (240 atoms, 4 k-points) on 16 vCPUs (Intel Xeon), summing to 81 min.", "r²SCAN single point, 2 runs (400 atoms, 2×2×2 k-mesh, spin-polarised): 11 min each on 32 vCPUs (Intel Xeon).", "PBEsol+U single point, 3 runs (80 atoms, spin-polarised): from 24 s (12 k-points) to 78 s (48 k-points) on 16 vCPUs (AMD EPYC), summing to 2.1 min.", "PBEsol+U search for the lowest filling of the orbitals (80 atoms, 4 k-points, spin-polarised, light settings): 85 s on 4 vCPUs (AMD EPYC).", "PBEsol+U relaxation (80 atoms, 12 k-points, spin-polarised, 8 steps): 75 s on 16 vCPUs (AMD EPYC).", "PBEsol+U single point with band energies, 2 runs (80 atoms, 48 k-points, spin-polarised): 2.3 min (bands at 16 k-points) and 3.9 min (bands at 49 k-points) on 16 vCPUs (AMD EPYC).", "PBEsol+U DFPT permittivity and Born charges with their ground state (80 atoms, 18 k-points, further k-points of its own for the field's response, spin-polarised): 19 min on 16 vCPUs (Intel Xeon).", "phono3py and FourPhonon, phonon Boltzmann transport with three-phonon scattering and randomly sampled four-phonon processes, after a fit of force constants to given forces (20 atoms, 357 three-phonon q-points): 7.2 min on 16 vCPUs (AMD EPYC).", "Together these used 43 vCPU-hours."]}}